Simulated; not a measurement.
{"formula": "Ba8SrB6N12", "space_group": "Pm-3m", "property": "Seebeck coefficient against doping and temperature", "of": {"carriers": "electrons"}, "method": {"name": "Boltzmann equation at a constant relaxation time, on HSE06's bands with spin–orbit coupling, as our own script fitted them to its levels and r²SCAN's", "program": "The DFT code and BoltzTraP2 26.3.1", "known_error": "In our only tests with gaps over 1 eV in r²SCAN, on three oxides and TiCoSb, whose gaps reach 2.2 eV, it fell short of all 14 measured coefficients, typically by a third."}, "notes": ["But for a few atoms, the crystal's cell is nearly 2 copies of a smaller one. The smaller cell's bands and phonon branches are folded into this one's zone, so a gap may be direct, or a state or mode lie at Γ, only by that folding.", "BoltzTraP2 interpolated the bands from 31 k-points that symmetry leaves distinct, and misses further points near the edges by about 5 meV.", "Each mass is that of one parabolic band with as many electrons and the same conductivity or Seebeck coefficient.", "While one sign of carrier conducts, the coefficient depends on how the relaxation time changes with energy, and not on its length. The second set of values has scattering in proportion to the density of states, which in doped crystals missed measurements by more, nearly always falling short, and sometimes had the wrong sign.", "Doping only moves the Fermi level in the static crystal's bands, which is crude at 10²¹ per cm³. Phonon drag and polarons are left out, and whether the crystal can be so doped or so heated isn't calculated.", "The remaining notes are on the crystal's structure and ground state.", "The gap in r²SCAN is typically 20 to 30% too narrow, by our tests."], "caution": "Some of these results are doubtful; see the notes after them.", "structure": {"cell": {"a": 7.973}, "sites": [["Ba", "8g", 0.2619, 0.2619, 0.2619], ["Sr", "1a", 0, 0, 0], ["B", "3c", 0, 0.5, 0.5], ["B", "3d", 0.5, 0, 0], ["N", "6e", 0.3306, 0, 0], ["N", "6f", 0.1681, 0.5, 0.5]], "relaxed_in": "r²SCAN", "starting_structure": "a calculated one from the Materials Project"}, "values": {"net_doping_per_cm3": [1e+18, 1e+19, 1e+20, 1e+21], "seebeck_coefficient_microvolt_per_K": {"300 K": [-380, -194, -76, -49], "600 K": [-503, -311, -166, -90], "900 K": [-607, -412, -241, -123]}, "seebeck_coefficient_with_scattering_by_density_of_states_microvolt_per_K": {"300 K": [-327, -150, 11, -9], "600 K": [-417, -223, -46, -8], "900 K": [-481, -285, -101, -11]}, "conductivity_over_relaxation_time_1e18_per_ohm_m_s": {"300 K": [0.069, 0.69, 6.4, 38], "600 K": [0.063, 0.63, 5.5, 36], "900 K": [0.051, 0.51, 4.6, 34]}, "fermi_level_above_the_conduction_band_bottom_eV": {"300 K": [-0.05, 0.02, 0.17, 0.37], "600 K": [-0.16, -0.03, 0.13, 0.35], "900 K": [-0.31, -0.13, 0.07, 0.33]}, "conductivity_mass_in_electron_masses": {"300 K": [0.41, 0.41, 0.44, 0.75], "600 K": [0.44, 0.45, 0.51, 0.78], "900 K": [0.55, 0.55, 0.61, 0.84]}, "seebeck_mass_in_electron_masses": {"300 K": [0.41, 0.42, 0.57, 1.6], "600 K": [0.54, 0.56, 0.76, 1.6], "900 K": [0.8, 0.82, 0.98, 1.5]}, "highest_power_factor_over_relaxation_time_1e10_W_per_m_K2_s": {"300 K": 9.1, "600 K": 29, "900 K": 50}, "doping_at_that_power_factor_per_cm3": {"300 K": 9e+20, "600 K": 9e+20, "900 K": 1e+21}, "seebeck_coefficient_at_that_power_factor_microvolt_per_K": {"300 K": -51, "600 K": -92, "900 K": -123}, "with_a_coefficient_of_at_least_100_microvolt_per_K": {"highest_power_factor_over_relaxation_time_1e10_W_per_m_K2_s": {"300 K": 3.1, "600 K": 29}, "doping_at_that_power_factor_per_cm3": {"300 K": 4e+19, "600 K": 7e+20}, "seebeck_coefficient_at_that_power_factor_microvolt_per_K": {"300 K": -102, "600 K": -101}}, "gap_of_these_bands_eV": 3.15}, "ground_state": {"method": "r²SCAN", "program": "dft", "energy_above_hull_meV_per_atom": 0, "magnetic_order": "none"}, "notes_on_the_results": {"notes": ["The bands are r²SCAN's, corrected by a fit to HSE06's own levels at 34 k-points. Near the edges the fit misses a point that is left out of it by about 6 meV, on average.", "The bands have a gap of 3.15 eV, against a gap of 2.55 eV in r²SCAN with spin–orbit coupling.", "Within 0.3 eV of their bottom, the conduction bands have minima at Γ (one valley) and at Γ (one valley, shared by 2 bands, 0.19 eV higher).", "The highest power factor is sought among the dopings of 10¹⁷ to 10²¹ per cm³ that give the coefficient the carriers' own sign, and leave the Fermi level within 0.5 eV of the gap. At 900 K it is still rising at one of those limits. At 300 and 600 K its coefficient is under 100 μV/K in size, so the carriers' own conduction of heat would leave a poor thermoelectric."]}, "run_times": {"this_property": ["r²SCAN+SOC single point with band energies, 5 runs (27 atoms, 3×3×3 k-mesh): from 11 s (bands at 4 k-points) to 45 s (bands at 46 k-points) on 16 vCPUs, summing to 1.9 min.", "Gaussian-process model of a hybrid's correction to the bands, 3 runs: 1 s each on 4 vCPUs (AMD EPYC), summing to 3 s.", "HSE06+SOC single point with band energies, 5 runs (27 atoms, 3×3×3 k-mesh, bands at 6 k-points, light settings): 2.4 to 3.0 min each on 16 vCPUs, summing to 13 min.", "BoltzTraP2, band interpolation and Boltzmann transport (27 atoms, 18 bands, 31 irreducible k-points): 5 s on 4 vCPUs (AMD EPYC).", "BoltzTraP2, band interpolation and search for valleys (27 atoms, 18 bands, 31 irreducible k-points): 3 s on 4 vCPUs (AMD EPYC).", "Together these used 4.0 vCPU-hours."]}}